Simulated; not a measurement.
{"formula": "Ca2ScWO6", "space_group": "C2/m", "property": "orbital make-up of the electronic states", "method": {"name": "r²SCAN+U (U = 3 eV on W), with Löwdin's projections of the states", "program": "our DFT code", "known_error": "In our tests on eleven compounds of Cr to Ni, VASP's U, which acts on other orbitals than our DFT code's, gave the d states 1 to 9 points more of the valence edge, in one made the lowest empty state another band's, and moved the d states' centre up by up to 0.4 eV and the anion's p down by up to 0.6 in the five where those were compared, while another choice of orbitals often changes a share by 10 to 60% of itself."}, "notes": ["Our DFT code projects the states on free atoms' orbitals, made orthogonal by Löwdin's method, and our own script averages over energy, so counts and shares are approximate.", "A shell's centre is the mean energy of the middle 80% of its filled states, over all its element's atoms, and its marks are the means around their 10% and 90% points. Its count includes its share of the bonds, so a formally empty shell has one too.", "What a shell has below the lowest energy that is counted, as in the 2s bands of N, O and F, is left out, so its count can be short.", "Energies are from the valence-band top, and states are counted down to −12 eV. A shell may have gaps between its marks, so its centre is a mean and needn't be a level. Weight in a distant band can pull a mark far out, and the centre too.", "The U lowers the filled states of the shell that it acts on and raises the empty ones, so these figures depend on its size.", "The shares of the highest filled and the lowest empty state are means over any states that are degenerate with them. Those within 0.3 eV can differ, since a flatter band nearby can outweigh that state.", "The rest of the states lies in shells that aren't named, such as most elements' outer s, or in no orbital, as between the atoms. Most metals' empty p shells aren't projected on, so their neighbours' counts and shares take in part of that weight.", "The empty d shell of Ca is projected on for the shares, and not for the counts.", "The d shells of Ca and Sc are wide enough to take in part of the neighbours' states, so their weight in the filled states can be too high.", "These states are calculated without spin–orbit coupling, which would split W 5d.", "The remaining notes are on the crystal's structure and ground state.", "The gap in r²SCAN+U may be too narrow, but a U on Mo or W can also open a gap in a crystal that is really a metal.", "The magnetic orders were compared without spin–orbit coupling, which is strong on W, and can change which is lowest.", "r²SCAN+U can choose the wrong magnetic order, or give one to a crystal that really has none.", "A U can give moments to a compound with one d electron that really has none, as it does the metal SrVO₃, and VO₂, whose ions really pair."], "caution": "The crystal's structure or ground state is in some doubt; see the notes after the results.", "structure": {"cell": {"a": 9.564, "b": 5.631, "c": 5.593, "beta": 125.75}, "sites": [["Ca", "4i", 0.2492, 0, 0.7742], ["Sc", "2a", 0, 0, 0], ["W", "2d", 0, 0.5, 0.5], ["O", "4i", 0.2645, 0, 0.3686], ["O", "8j", 0.059, 0.254, 0.805]], "relaxed_in": "r²SCAN+U (U = 3 eV on W)", "starting_structure": "a calculated one from the Alexandria database"}, "values": {"filled_shells": {"Sc 3d": {"electrons_per_atom": 1.2, "centre_eV": -4.75, "lower_mark_eV": -6.5, "upper_mark_eV": -2.8}, "W 5d": {"electrons_per_atom": 3.3, "centre_eV": -5.41, "lower_mark_eV": -6.7, "upper_mark_eV": -0.5}, "O 2p": {"electrons_per_atom": 5.1, "centre_eV": -4.24, "lower_mark_eV": -6.4, "upper_mark_eV": -2.7}}, "shares_within_0.3_eV_of_the_valence_band_top_percent": {"W 5d": 51, "O 2p": 38, "Sc 3d": 5, "Ca 3d": 3, "the rest": 3}, "shares_within_0.3_eV_of_the_conduction_band_bottom_percent": {"W 5d": 62, "Sc 3d": 19, "O 2p": 13, "Ca 3d": 4, "the rest": 2}, "shares_of_the_highest_filled_state_percent": {"W 5d": 52, "O 2p": 40, "Ca 3d": 3, "the rest": 4}, "shares_of_the_lowest_empty_state_percent": {"W 5d": 63, "Sc 3d": 22, "O 2p": 10, "Ca 3d": 4, "the rest": 2}}, "ground_state": {"method": "r²SCAN+U", "program": "our DFT code", "energy_above_hull_meV_per_atom": 34, "magnetic_order": "antiferromagnetic"}, "notes_on_the_results": {"notes": ["The remaining notes are on the crystal's structure and ground state.", "The lowest calculated mixture of competing phases rests on the fitted energy of W, with which that metal's compounds are usually off by 0.1 eV for each of its atoms, and seldom by over 0.3. Alloys and other metal-rich compounds of W are left out in r²SCAN+U, and one of them might lower the mixture.", "The electrons with a U may settle in several states, and this is the lowest that a search found in this cell."]}, "run_times": {"this_property": ["Our DFT code, r²SCAN+U single point with density of states, 2 runs (20 atoms, 100 k-points, 700-point k-mesh for the density of states, spin-polarised): 2.0 to 2.1 min each on 16 vCPUs (AMD EPYC).", "Of these, the runs added for the analysis of the shells (methods run: r²SCAN+U) used 33 vCPU-minutes.", "Of these, the runs added for the analysis of the band edges (methods run: r²SCAN+U) used 34 vCPU-minutes.", "A calculation may also rest on runs that weren't added for it."]}}